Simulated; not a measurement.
{"formula": "Sc2FeGe2", "space_group": "C2/m", "property": "Bader charges", "method": {"name": "r²SCAN, with Bader's analysis of the density", "program": "our DFT code", "known_error": "In our tests on over 100 crystals, our DFT code's and VASP's mean charges of an element differed by 0.01 e in the median, and by about 0.3 e at most, in perchlorates, where our DFT code's match a calculation with all the electrons."}, "notes": ["Sites are numbered by element in the order of the structure's list, and are given only where an element's atoms differ by 0.05 e or more.", "A Bader charge is not an oxidation state: in a salt it's usually smaller, and in an alloy it also counts how the atoms share the space.", "Our own script averages the atoms' charges, and gives any maximum of the density on a bond between two like atoms of a non-metal or metalloid to those atoms.", "Electrons between the atoms, as in an electride, count as an atom's unless the density has a maximum there.", "The remaining notes are on the crystal's structure and ground state.", "r²SCAN puts the magnetic metals Cr, Fe and Co too low in energy beside many of their compounds, so one that has been made can seem unstable, most of all where that element is among its competing phases.", "r²SCAN can give a metal moments that are too large, or that the real one lacks, and can choose the wrong order."], "caution": "The crystal's structure or ground state is in some doubt; see the notes after the results.", "values": {"mean_charges_e": {"Sc": 1.51, "Fe": -0.33, "Ge": -1.35}, "charges_of_unlike_sites_e": {"Ge1": -1.09, "Ge2": -1.61}, "mean_basin_volumes_Å3": {"Sc": 11.9, "Fe": 15.9, "Ge": 23.8}}, "structure": {"cell": {"a": 10.109, "b": 4.048, "c": 9.659, "beta": 117.89}, "sites": [["Sc", "4i", 0.0045, 0, 0.3296], ["Sc", "4i", 0.1838, 0, 0.1058], ["Fe", "4i", 0.2784, 0, 0.6371], ["Ge", "4i", 0.3538, 0, 0.4291], ["Ge", "4i", 0.4802, 0, 0.1217]], "relaxed_in": "r²SCAN", "starting_structure": "a calculated one, made by putting other elements into a structure from the Materials Project or the Crystallography Open Database and relaxing it with the learned potential PET-OMat"}, "ground_state": {"method": "r²SCAN", "program": "our DFT code", "energy_above_hull_meV_per_atom": 38, "magnetic_order": "antiferromagnetic"}, "notes_on_the_results": {"notes": ["The remaining notes are on the crystal's structure and ground state.", "In its magnetic order, a distortion strains the crystal by up to 0.2% and shifts atoms by up to 0.04 Å, which is averaged out in the structure that is given."]}, "run_times": {"this_property": ["Our DFT code, r²SCAN single point with Bader charges (20 atoms, 270 k-points, spin-polarised): 2.4 min on 16 vCPUs (AMD EPYC)."]}}